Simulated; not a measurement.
{"formula": "CuNiF4", "space_group": "Cmmm", "property": "phonon spectrum", "method": {"name": "harmonic phonons by finite displacements in r²SCAN+U", "program": "Our DFT code for the forces and phonopy 4.13 for the interpolation, with our own scripts for the force constants and sums", "known_error": "In our tests of r²SCAN, 11 of 136 crystals with a measured structure had an imaginary mode, and in 7 crystals whose lowest mode was at 20i to 73i cm⁻¹, VASP's lay within 9 cm⁻¹ of it."}, "notes": ["The force constants are from frozen waves at 10 distinct wavevectors, on a superlattice that is at least 9 Å across.", "Its magnetic state has less symmetry than its space group, as has any distortion that comes with it, which can split modes, and where it makes two kinds of one named point, the softer is listed.", "The LO–TO splitting is from Born charges and ε∞ found by perturbation theory in our DFT code with PBEsol+U, on the crystal as relaxed in PBEsol+U, with a U of 7 eV on Cu and 6.2 eV on Ni, so the longitudinal modes and the highest frequency are less sure than the rest.", "The optical frequencies at Γ are without the shift of the longitudinal modes.", "The zone's boundary is listed only where a wave doubles the cell.", "The forces are those of its calculated ferrimagnetic order at 0 K.", "The dispersion's lines are in the reciprocal axes of the conventional cell, and run from Γ up to the wave that doubles the primitive cell. A point with * is interpolated, which is least sure for the lowest branches, and can make a real mode imaginary. At ζ = 0 the longitudinal modes have their shift for that direction. On a superlattice under 10 Å across, a low mode with * can be off by half or more, as one was in our test of HfVGe. The moments make some equivalent directions unlike. Each line is only one of those, and its indices don't say which.", "A negative frequency is an imaginary one.", "Wavevectors q are in the reciprocal axes of the conventional cell.", "The remaining notes are on the crystal's structure and ground state.", "r²SCAN+U can choose the wrong magnetic order, or give one to a crystal that really has none."], "caution": "Some of these results are doubtful; see the notes after them.", "structure": {"cell": {"a": 6.375, "b": 6.592, "c": 3.17}, "sites": [["Cu", "2a", 0, 0, 0], ["Ni", "2c", 0.5, 0, 0.5], ["F", "4g", 0.2981, 0, 0], ["F", "4j", 0, 0.2029, 0.5]], "relaxed_in": "r²SCAN+U (U = 2.4 eV on Ni)", "starting_structure": "a calculated one from the Open Quantum Materials Database"}, "values": {"has_imaginary_modes": true, "most_imaginary_frequency_cm-1": -168, "most_imaginary_at": "q = (1, 0, 0)", "highest_frequency_cm-1": 577, "optical_frequencies_at_gamma_cm-1": [-167, 66, 165, 202, 218, 261, 269, 288, 292, 320, 366, 410, 427, 471, 541], "highest_longitudinal_frequency_at_gamma_cm-1": 577, "frequencies_at_zone_boundary_cm-1": {"q = (1, 0, 0)": [-168, 90, 101, 116, 131, 164, 176, 178, 190, 293, 320, 324, 326, 357, 425, 470, 489, 522], "q = (1/2, 1/2, 0)": [-165, 107, 122, 122, 137, 170, 181, 216, 218, 272, 283, 306, 323, 348, 397, 434, 544, 564], "q = (1, 0, 1/2)": [67, 101, 161, 167, 189, 190, 211, 222, 243, 272, 335, 340, 345, 350, 373, 457, 486, 513], "q = (1/2, 1/2, 1/2)": [101, 126, 168, 171, 174, 178, 202, 220, 270, 287, 299, 328, 348, 356, 413, 449, 486, 517], "q = (0, 0, 1/2)": [118, 147, 164, 180, 181, 190, 202, 205, 246, 269, 327, 336, 370, 372, 378, 456, 473, 504]}, "dispersion_cm-1": {"(ζ, 0, 0)": {"ζ = 0": [-167, 0, 0, 0, 66, 165, 218, 235, 261, 269, 288, 292, 320, 366, 410, 427, 541, 577], "ζ = 1/4*": [-167, 30, 41, 84, 90, 154, 214, 241, 245, 269, 284, 300, 321, 362, 415, 428, 535, 577], "ζ = 1/2*": [-167, 59, 81, 116, 134, 154, 204, 209, 222, 273, 302, 305, 328, 353, 425, 428, 521, 569], "ζ = 3/4*": [-167, 86, 115, 120, 135, 146, 184, 188, 196, 299, 309, 315, 327, 354, 426, 444, 505, 543], "ζ = 1": [-168, 90, 101, 116, 131, 164, 176, 178, 190, 293, 320, 324, 326, 357, 425, 470, 489, 522]}, "(0, ζ, 0)": {"ζ = 0": [-167, 0, 0, 0, 66, 165, 202, 248, 261, 269, 288, 292, 320, 366, 410, 471, 541, 541], "ζ = 1/4*": [-167, 20, 56, 80, 84, 165, 198, 235, 251, 269, 293, 296, 318, 363, 406, 471, 529, 549], "ζ = 1/2*": [-166, 48, 95, 118, 143, 159, 188, 190, 231, 284, 294, 310, 315, 358, 401, 471, 518, 545], "ζ = 3/4*": [-167, 76, 113, 132, 141, 152, 172, 173, 209, 294, 309, 320, 322, 357, 409, 470, 505, 529], "ζ = 1": [-168, 90, 101, 116, 131, 164, 176, 178, 190, 293, 320, 324, 326, 357, 425, 470, 489, 522]}, "(0, 0, ζ)": {"ζ = 0": [-167, 0, 0, 0, 66, 165, 202, 218, 261, 269, 288, 292, 357, 410, 427, 471, 473, 541], "ζ = 1/8*": [-107, 42, 62, 80, 85, 184, 197, 215, 257, 261, 277, 301, 358, 412, 423, 468, 469, 537], "ζ = 1/4*": [9, 84, 123, 155, 164, 187, 224, 227, 245, 245, 253, 317, 358, 411, 412, 461, 464, 526], "ζ = 3/8*": [86, 128, 162, 164, 179, 215, 216, 218, 226, 261, 293, 330, 359, 391, 398, 458, 466, 512], "ζ = 1/2": [118, 147, 164, 180, 181, 190, 202, 205, 246, 269, 327, 336, 370, 372, 378, 456, 473, 504]}}, "density_of_states": {"bin_width_cm-1": 40, "percent_of_modes": [0, 2, 9, 10, 13, 11, 9, 7, 14, 2, 6, 5, 5, 5, 0], "percent_imaginary": 2.1}, "mean_frequency_cm-1": null, "zero_point_energy_meV_per_atom": null, "vibrational_entropy_J_per_K_mol_atoms": null, "isochoric_heat_capacity_J_per_K_mol_atoms": null}, "ground_state": {"method": "r²SCAN+U", "program": "our DFT code", "energy_above_hull_meV_per_atom": 28, "magnetic_order": "ferrimagnetic"}, "notes_on_the_results": {"notes": ["There are imaginary modes at 4 of the 10 wavevectors that were calculated. The lowest calculated mode is 168i cm⁻¹ at the zone-boundary point q = (1, 0, 0). It has 100% of its kinetic energy on F, and moves the atoms mostly along c. F moves furthest. So the crystal would distort at 0 K, unless zero-point motion prevents it. Heat can make such a structure stable, which harmonic phonons can't show.", "The sums over the modes don't count as values, since they need every mode to be real. With every imaginary mode, which is 2.1% of all, taken as a real one of the same size, the sums over the zone give a mean frequency of 274 cm⁻¹, a zero-point energy of 51.0 meV per atom, and at 298 K an entropy of 23.4 and a heat capacity of 21.2 J/(K·mol of atoms).", "The remaining notes are on the crystal's structure and ground state.", "The crystal's relaxation began in space group P2/m with 6 atoms in the primitive cell, and ended within 0.03 Å of the higher symmetry of space group Cmmm.", "Another structure of this formula, one built by analogy with a form of LiCoF₄, in space group P2_1/c, lies 21 meV per atom below the crystal.", "The crystal has moments on Cu, which has no U, and in our tests on such compounds the gap in r²SCAN+U was typically a third of HSE06's."]}, "run_times": {"this_property": ["Our DFT code, r²SCAN+U single point, 77 runs (spin-polarised): from 12 s (6 atoms, 800 k-points) to 2.9 min (24 atoms, 200 k-points) on 16 vCPUs, summing to 82 min.", "Our DFT code, PBEsol+U single point, 4 runs (6 atoms, spin-polarised): from 7 s to 11 s (both of those: 128 k-points) on 4 vCPUs (Intel Xeon), summing to 33 s.", "Our DFT code, PBEsol+U search for the lowest filling of the orbitals, 2 runs (6 atoms, 48 k-points, spin-polarised, light settings): 6 to 20 s each on 4 vCPUs (Intel Xeon).", "Our DFT code, PBEsol+U relaxation (6 atoms, 128 k-points, spin-polarised, 6 steps): 22 s on 4 vCPUs (Intel Xeon).", "Our DFT code, PBEsol+U relaxation (6 atoms, 512 k-points, spin-polarised, 2 steps): 9 s on 16 vCPUs (Intel Xeon).", "Our DFT code, PBEsol+U single point with band energies, 3 runs (6 atoms, 512 k-points, spin-polarised): from 21 s (bands at 9 k-points) to 36 s (bands at 261 k-points) on 4 vCPUs (Intel Xeon), summing to 81 s.", "Our DFT code, PBEsol+U DFPT permittivity and Born charges with their ground state (6 atoms, 210 k-points, further k-points of its own for the field's response, spin-polarised): 20 s on 16 vCPUs (Intel Xeon).", "phonopy, phonon spectrum and thermal properties from given force constants (6 atoms): 2 s on 4 vCPUs (AMD EPYC).", "phonopy, phonon density of states from given force constants (6 atoms): 2 s on 4 vCPUs (AMD EPYC).", "phonopy, phonon dispersion from given force constants (6 atoms): 1 s on 4 vCPUs (AMD EPYC).", "Together these used 22 vCPU-hours."]}}